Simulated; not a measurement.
{"formula": "Eu(OH)2Cl", "space_group": "P2_1/m", "property": "magnetic ground state among collinear orders", "method": {"name": "r²SCAN", "program": "dft", "known_error": "On compounds whose moments are Eu's in our tests, it told rightly whether a magnet has a net moment or is an antiferromagnet in 40 of 65, gave a net moment to 25 of the 51 antiferromagnets, and gave moments to all 6 that have no magnetic order. Its competing phases and elements may have used any of our builds. Put on one zero, their energies agreed within 0.13 meV per atom in nine of ten, but about one magnetic run in fifty ended in another state."}, "notes": ["The moments are spins alone, and a site's is that within a sphere whose radius is about 0.4 of its atom's shortest bond.", "A label such as O2 counts that element's sites, in the structure's order.", "r²SCAN puts Eu's filled 4f levels too high, which narrows the gap of a compound of divalent Eu or closes it, and its volume can be 5% too small. It also binds trivalent Eu too weakly, by about 0.6 eV for each Eu atom beyond its usual error, in our test against measurement.", "Beside the open 4f shell of trivalent Ce, Eu or Yb, the gap in r²SCAN usually opens at the 4f levels, and was 4 to 8 times too narrow in our tests on five oxides."], "caution": "Some of these results are doubtful; see the notes after them.", "values": {"magnetic_order": "ferromagnetic", "kind_of_order_is_decided_in_this_method": false, "net_moment_μB_per_formula_unit": 6.0, "magnetisation_T": 0.96, "site_moments_μB": {"Eu": 5.99, "O2": -0.03}, "list_of_orders": [{"order": "spins opposed in none of the Eu–Eu pairs at 3.80 Å, all at 4.00 Å, none at 5.04 Å and all at 6.12 Å", "energy_meV_per_magnetic_atom": -0.2}, {"order": "spins opposed in none of the Eu–Eu pairs at 3.80 Å, all at 4.00 Å, all at 5.04 Å and all at 6.12 Å", "energy_meV_per_magnetic_atom": -0.1}, {"order": "parallel spins", "energy_meV_per_magnetic_atom": 0}, {"order": "spins opposed in none of the Eu–Eu pairs at 3.80 Å, none at 4.00 Å, all at 5.04 Å and none at 6.12 Å", "energy_meV_per_magnetic_atom": 0.6}, {"order": "spins opposed in all of the Eu–Eu pairs at 3.80 Å, half at 4.00 Å, half at 5.04 Å and all at 6.12 Å", "energy_meV_per_magnetic_atom": 4.6}]}, "structure": {"cell": {"a": 6.124, "b": 3.804, "c": 6.797, "beta": 112.51}, "sites": [["Eu", "2e", 0.1898, 0.25, 0.3699], ["O", "2e", 0.0772, 0.25, 0.6672], ["O", "2e", 0.6045, 0.25, 0.4228], ["H", "2e", 0.2001, 0.25, 0.8083], ["H", "2e", 0.6139, 0.25, 0.2841], ["Cl", "2e", 0.7417, 0.25, 0.9363]], "relaxed_in": "r²SCAN", "starting_structure": "a calculated one, made by putting other elements into a structure from the Materials Project or the Crystallography Open Database and relaxing it with the learned potential PET-OMat"}, "ground_state": {"method": "r²SCAN", "program": "dft", "energy_above_hull_meV_per_atom": 0}, "notes_on_the_results": {"notes": ["By their coarse meshes of k-points, the list's energies can be several meV off.", "Its Eu has a moment of about 6 μB, which marks it as trivalent, or nearly so. The real trivalent ion has no moment in its ground state, since its orbital moment, which is left out here, cancels its spin. r²SCAN also puts its one empty majority-spin 4f level at or just above the Fermi level, which closes any real gap or makes it far too narrow.", "The magnetic order is undecided, since the lowest states are too close to rank with confidence. One of them has opposed spins and no net moment, and the values are for another.", "No state is clearly lower than this one, of those found from 15 collinear starts. The list's distances and energies, per Eu, are from rougher runs with fewer k-points, on the structure relaxed from parallel spins. With the full k-points, and relaxed only where that promised a gain, the best other state lies 0.2 meV per Eu lower. That is so slight that parallel spins are shown by convention. The gap depends on the order: in r²SCAN and on the same k-points, another state, with opposed spins and no net moment, has a gap that is 0.16 eV wider. The list leaves out further states, from +4.6 up."]}}